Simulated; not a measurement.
{"formula": "Ti4Nb3Pd", "space_group": "Pmmm", "property": "magnetic ordering temperature, exchange couplings and magnons", "method": {"name": "r²SCAN linear response, with a classical Monte Carlo", "program": "The DFT code and UppASD 6.0.2"}, "notes": ["The spins are turned slightly, with all the electrons free to relax, and the energy is mapped on E = −Σ J e·e over pairs of unit vectors, so a positive J favours parallel spins.", "The Curie–Weiss temperature is much rougher than an ordering temperature, and can have the wrong sign where couplings compete.", "A coupling's neighbours are the number of such pairs that an atom of its first site has, on average.", "An element's sites are numbered as they come in the structure."], "caution": "Some of these results are doubtful; see the notes after them.", "structure": {"cell": {"a": 3.25, "b": 4.544, "c": 9.152}, "sites": [["Ti", "1a", 0, 0, 0], ["Ti", "1c", 0, 0, 0.5], ["Ti", "2r", 0, 0.5, 0.2597], ["Nb", "1f", 0.5, 0.5, 0], ["Nb", "2s", 0.5, 0, 0.2509], ["Pd", "1h", 0.5, 0.5, 0.5]], "relaxed_in": "r²SCAN", "starting_structure": "a calculated one from the Alexandria database"}, "values": {"neel_temperature_K": 198, "mean_field_temperature_K": 266, "curie_weiss_temperature_K": 44, "model_keeps_the_order": true, "magnon_bandwidth_meV": 164, "fastest_magnon_speed_km_per_s": 39, "slowest_magnon_speed_km_per_s": 25, "mean_spins_with_what_they_induce_μB": {"Ti1": 1.64, "Ti2": 0.51, "Ti3": 0.73}, "chief_couplings": [{"pair": "Ti2–Ti3", "distance_Å": 3.16, "neighbours": 4, "spins": "opposed", "J_meV": -1.9}, {"pair": "Ti1–Ti1", "distance_Å": 3.25, "neighbours": 2, "spins": "opposed", "J_meV": -12.1}, {"pair": "Ti1–Ti1", "distance_Å": 4.54, "neighbours": 2, "spins": "parallel", "J_meV": 4.8}, {"pair": "Ti2–Ti2", "distance_Å": 3.25, "neighbours": 2, "spins": "opposed", "J_meV": 0.38}, {"pair": "Ti3–Ti3", "distance_Å": 3.25, "neighbours": 2, "spins": "opposed", "J_meV": -4.0}, {"pair": "Ti3–Ti3", "distance_Å": 5.59, "neighbours": 4, "spins": "opposed", "J_meV": -2.5}, {"pair": "Ti1–Ti3", "distance_Å": 3.29, "neighbours": 4, "spins": "opposed", "J_meV": -6.8}, {"pair": "Ti1–Ti3", "distance_Å": 4.62, "neighbours": 8, "spins": "parallel", "J_meV": 3.5}]}, "ground_state": {"method": "r²SCAN", "program": "dft", "energy_above_hull_meV_per_atom": 66, "magnetic_order": "antiferromagnetic"}, "notes_on_the_results": {"notes": ["The state that began with all its spins parallel has moments of quite other sizes, and lies 6.7 meV per spin above this order in r²SCAN, which is far less than in the model. So its spins don't follow the model, and none of these values can be relied on.", "In this calculation it is a metal.", "All of one atom's couplings add up to: Ti1 +103, Ti2 +11.8, Ti3 +45.1 meV. In such a sum each counts as positive where it favours this order. The model fades them out between 12 and 24 Å, and each sum is of the faded ones, though the chief couplings are given whole. In the model, parallel spins lie 25 meV per spin above this order, with the structure held.", "In the model this order is stable against every small turn, so no spiral, canting or other order lies lower.", "Pairs with the small moments of Ti2 and Ti3 carry 80% of the couplings. Such moments change their size as they turn, which the model leaves out, so the temperatures are rough. Couplings that oppose this order cancel 36% of those that favour it. The Monte Carlo's figure is sensitive to errors in that share.", "The magnons are from linear spin-wave theory without anisotropy. The higher magnons would be broadened by the electrons' spin flips.", "The response is on a k-mesh of 432 points, with a smearing of 0.1 eV.", "A metal's distant couplings converge slowly. In our test on 142 metals of up to 16 atoms, by the force theorem, a k-mesh 1.5 times as fine, with the couplings faded out by 36 Å, changed the mean-field temperature by a median 1%. It changed those stiffnesses and magnon speeds that we would give as values by a median 3%, and one in ten by over 14%, and it reversed the order's stability against small turns in 9 of the metals.", "The remaining notes are on the crystal's structure and ground state.", "DFT often gives a metal weak moments that the real one lacks, so this one's may not be real."]}, "run_times": {"this_property": ["r²SCAN single point (16 atoms, 48 k-points, spin-polarised, light settings): 16 s on 4 vCPUs (AMD EPYC).", "r²SCAN single point with exchange couplings (16 atoms, 432 k-points, spin-polarised): 47 min on 60 vCPUs (Intel Xeon).", "UppASD, classical Heisenberg Monte Carlo temperature scan with the model's ground state and spin waves (8 spins and 6,968 couplings per cell, supercells of some thousands of spins): 5.7 min on 4 vCPUs (AMD EPYC).", "Together these used 47 vCPU-hours."]}}